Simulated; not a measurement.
{"formula": "Ni3Cr10O18", "space_group": "P-3", "property": "orbital make-up of the electronic states", "method": {"name": "r²SCAN+U (U = 2.4 eV on Ni and 1 eV on Cr), with Löwdin's projections of the states", "program": "our DFT code", "known_error": "In our tests on eleven compounds of Cr to Ni, VASP's U, which acts on other orbitals than our DFT code's, gave the d states 1 to 9 points more of the valence edge, in one made the lowest empty state another band's, and moved the d states' centre up by up to 0.4 eV and the anion's p down by up to 0.6 in the five where those were compared, while another choice of orbitals often changes a share by 10 to 60% of itself."}, "notes": ["Our DFT code projects the states on free atoms' orbitals, made orthogonal by Löwdin's method, and our own script averages over energy, so counts and shares are approximate.", "A shell's centre is the mean energy of the middle 80% of its filled states, over all its element's atoms, and its marks are the means around their 10% and 90% points. Its count includes its share of the bonds, so a formally empty shell has one too.", "What a shell has below the lowest energy that is counted, as in the 2s bands of N, O and F, is left out, so its count can be short.", "Energies are from the valence-band top, and states are counted down to −12 eV. A shell may have gaps between its marks, so its centre is a mean and needn't be a level. Weight in a distant band can pull a mark far out, and the centre too.", "The U lowers the filled states of the shell that it acts on and raises the empty ones, so these figures depend on its size.", "The shares of the highest filled and the lowest empty state are means over any states that are degenerate with them. Those within 0.3 eV can differ, since a flatter band nearby can outweigh that state.", "The rest of the states lies in shells that aren't named, such as most elements' outer s, or in no orbital, as between the atoms. Most metals' empty p shells aren't projected on, so their neighbours' counts and shares take in part of that weight.", "The remaining notes are on the crystal's structure and ground state.", "In our tests on oxides, the gap in r²SCAN with a U missed measured ones by 0.5 eV on average, and was about as often too wide as too narrow.", "r²SCAN+U can choose the wrong magnetic order, or give one to a crystal that really has none."], "structure": {"cell": {"a": 4.965, "c": 14.051}, "sites": [["Ni", "1a", 0, 0, 0], ["Ni", "2d", "1/3", "2/3", 0.02], ["Cr", "2c", 0, 0, 0.1719], ["Cr", "2c", 0, 0, 0.3529], ["Cr", "2d", "1/3", "2/3", 0.3241], ["Cr", "2d", "1/3", "2/3", 0.514], ["Cr", "2d", "1/3", "2/3", 0.8208], ["O", "6g", 0.005, 0.315, 0.7426], ["O", "6g", 0.0305, 0.6872, 0.9114], ["O", "6g", 0.0287, 0.3602, 0.4194]], "relaxed_in": "r²SCAN+U (U = 2.4 eV on Ni and 1 eV on Cr)", "starting_structure": "a calculated one from the Open Quantum Materials Database"}, "values": {"filled_shells": {"Ni 3d": {"electrons_per_atom": 8.2, "centre_eV": -3.2, "lower_mark_eV": -5.9, "upper_mark_eV": -1.3}, "Cr 3d": {"electrons_per_atom": 4.1, "centre_eV": -2.38, "lower_mark_eV": -5.6, "upper_mark_eV": -0.3}, "O 2p": {"electrons_per_atom": 5.0, "centre_eV": -3.74, "lower_mark_eV": -6.0, "upper_mark_eV": -1.1}}, "shares_within_0.3_eV_of_the_valence_band_top_percent": {"Cr 3d": 55, "O 2p": 37, "Ni 3d": 4, "the rest": 4}, "shares_within_0.3_eV_of_the_conduction_band_bottom_percent": {"Cr 3d": 65, "Ni 3d": 17, "O 2p": 10, "the rest": 9}, "shares_of_the_highest_filled_state_percent": {"O 2p": 47, "Cr 3d": 43, "Ni 3d": 7, "the rest": 3}, "shares_of_the_lowest_empty_state_percent": {"Cr 3d": 55, "Ni 3d": 30, "O 2p": 7, "the rest": 7}}, "ground_state": {"method": "r²SCAN+U", "program": "our DFT code", "energy_above_hull_meV_per_atom": 51, "magnetic_order": "antiferromagnetic"}, "run_times": {"this_property": ["Our DFT code, r²SCAN+U single point with density of states (62 atoms, 108 k-points, 507-point k-mesh for the density of states, spin-polarised): 13 min on 16 vCPUs (Intel Xeon)."]}}